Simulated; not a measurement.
{"formula": "Co4AgAl5", "space_group": "P4/mmm", "property": "magnetic ground state among collinear orders", "method": {"name": "r²SCAN", "program": "dft", "known_error": "On metals of V to Ni other than oxides and halides in our tests, it told rightly whether a magnet has a net moment or is an antiferromagnet in 82 of 96, made strong magnets' net moments 14% too large on average, and gave moments to 13 of 22 that have no magnetic order. Its competing phases and elements may have used any of our builds. Put on one zero, their energies agreed within 0.13 meV per atom in nine of ten, but about one magnetic run in fifty ended in another state."}, "notes": ["The moments are spins alone, and a site's is that within a sphere whose radius is about 0.4 of its atom's shortest bond.", "A label such as Co1 counts that element's sites, in the structure's order.", "r²SCAN puts the magnetic metals Cr, Fe and Co too low in energy beside many of their compounds, so one that has been made can seem unstable, most of all where that element is among its competing phases.", "Plain r²SCAN's moments in the antiferromagnetic metals that we tested were about right where the measured ones are large, but 1 to 2 μB too high where those are about 2 μB or less. Plain r²SCAN also gives moments, small or large, to many metals that have no magnetic order."], "caution": "Some of these results are doubtful; see the notes after them.", "values": {"magnetic_order": "antiferromagnetic", "kind_of_order_is_decided_in_this_method": true, "net_moment_μB_per_formula_unit": 0.0, "site_moments_μB": {"Co1": [0.73, -0.73], "Co2": [0.57, -0.57]}, "list_of_orders": [{"order": "spins opposed in all of the Co2–Co2 pairs at 2.82 Å, none of the Co1–Co1 pairs at 2.83 Å, none of the Co2–Co2 pairs at 2.83 Å and all of the Co1–Co1 pairs at 6.78 Å (0.4 to 0.7 μB on Co)", "energy_meV_per_magnetic_atom": -4.3}, {"order": "the ground state's order (spins opposed in none of the Co2–Co2 pairs at 2.82 Å, half of the Co1–Co1 pairs at 2.83 Å, half of the Co2–Co2 pairs at 2.83 Å and all of the Co1–Co1 pairs at 6.78 Å)", "energy_meV_per_magnetic_atom": -4.1}, {"order": "spins opposed in none of the Co1–Co1 pairs at 2.83 Å and all at 6.78 Å (0.7 μB on only half of the Co)", "energy_meV_per_magnetic_atom": -3.1}, {"order": "parallel spins (0.6 μB on only half of the Co)", "energy_meV_per_magnetic_atom": 0}]}, "structure": {"cell": {"a": 2.841, "c": 15.294}, "sites": [["Co", "2g", 0, 0, 0.2201], ["Co", "2g", 0, 0, 0.4074], ["Ag", "1a", 0, 0, 0], ["Al", "1d", 0.5, 0.5, 0.5], ["Al", "2h", 0.5, 0.5, 0.1305], ["Al", "2h", 0.5, 0.5, 0.315]], "relaxed_in": "r²SCAN", "starting_structure": "a calculated one from the Alexandria database"}, "ground_state": {"method": "r²SCAN", "program": "dft", "energy_above_hull_meV_per_atom": 23}, "notes_on_the_results": {"notes": ["By their coarse meshes of k-points, the list's energies can be several meV off.", "Spins are opposed in 2/5 of the Co2–Co2 pairs at 2.84 Å and in half of the Co1–Co1 pairs at 2.84 Å.", "This is the lowest state found from 14 collinear starts. The list's distances and energies, per Co, are from rougher runs with fewer k-points, on the structure relaxed from parallel spins. With the two compared states relaxed and with the full k-points, this state lies 10.4 meV per Co below parallel spins. The order that is lowest in the list has no final run to set against this one, so the pattern of the opposed spins is in doubt. The list leaves out further states, from −0.6 up.", "In its magnetic order, a distortion strains the crystal by up to 1.0%, which is averaged out in the structure that is given."]}}